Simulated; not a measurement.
{"material": "amorphous Ge₃₆S₅₀Se₁₄", "nominal_atomic_percent": {"Ge": 36.0, "S": 50.0, "Se": 14.0}, "how_its_cells_were_made": "A learned potential (a NEP) cooled 6 melts of about 100 atoms (starting temperature 1200 K) at 0.7 K/ps, under 0.3 GPa, and another, PET-MAD, annealed them. VASP, in r²SCAN+rVV10 without spin, then relaxed each glass's atoms and volume at 0 K. The melts were cooled under a load, which was chosen to bring six trial glasses near their measured densities. So fast a quench leaves more disorder than a real glass has, and the composition may really crystallise or unmix.", "cell": "Number 6 of 6. One cell's values scatter about the glass's.", "atoms_in_the_cell": {"Ge": 36, "S": 50, "Se": 14}, "structure": {"method": "A learned potential's quench, last relaxed in r²SCAN+rVV10 by our DFT code.", "cubic_cell_side_angstrom": 13.993, "positions_angstrom": {"Ge": [[10.2, 10.54, 11.69], [2.86, 13.9, 2.67], [9.32, 3.48, 1.99], [2.27, 6.52, 12.79], [7.43, 11.99, 5.56], [12.79, 10.75, 5.33], [5.96, 12.24, 2.15], [10.45, 13.13, 6.71], [7.84, 2.09, 12.96], [11.7, 2.32, 7.93], [13.54, 12.58, 11.71], [4.8, 8.76, 0.51], [4.48, 7.25, 10.14], [5.49, 13.18, 8.4], [1.18, 6.13, 4.94], [5.34, 4.21, 11.83], [1.09, 12.18, 4.19], [12.17, 4.3, 2.96], [13.39, 1.27, 1.65], [7.94, 7.7, 1.74], [7.26, 5.25, 4.35], [5.04, 0.8, 11.41], [0.07, 1.92, 10.57], [9.19, 4.77, 7.17], [6.1, 6.4, 7.32], [2.4, 13.28, 9.75], [12.7, 5.79, 7.64], [1.4, 3.72, 2.53], [12.44, 10.41, 0.21], [13.0, 5.53, 11.58], [6.19, 7.41, 13.01], [8.36, 11.3, 8.76], [9.07, 11.29, 0.9], [10.72, 3.68, 13.84], [11.78, 8.0, 2.8], [4.1, 5.18, 4.94]], "S": [[13.87, 6.88, 13.06], [7.95, 10.25, 6.84], [4.06, 2.49, 12.45], [6.86, 0.14, 12.5], [0.5, 6.93, 6.88], [0.28, 11.36, 13.39], [5.5, 1.25, 9.27], [11.66, 8.93, 4.94], [12.08, 1.26, 9.83], [1.88, 1.48, 1.37], [5.0, 0.28, 2.27], [12.89, 3.51, 0.7], [13.4, 9.36, 1.87], [7.87, 5.93, 8.57], [2.84, 8.25, 11.13], [9.89, 3.34, 8.7], [0.6, 3.99, 11.19], [3.63, 13.08, 11.62], [8.34, 7.24, 13.65], [10.89, 5.0, 12.02], [13.81, 6.15, 3.19], [8.02, 13.04, 1.79], [2.17, 0.05, 4.79], [3.44, 12.42, 7.99], [6.42, 11.66, 9.77], [2.18, 4.0, 4.95], [4.3, 5.01, 10.04], [4.86, 4.59, 6.92], [5.82, 7.91, 2.35], [9.36, 12.8, 4.76], [0.15, 0.64, 12.41], [5.16, 5.51, 13.61], [7.44, 3.62, 11.34], [9.17, 13.38, 8.52], [1.03, 10.43, 5.54], [13.64, 2.59, 3.7], [0.66, 11.93, 9.89], [6.88, 7.18, 5.37], [5.45, 4.42, 3.34], [11.12, 12.12, 0.84], [11.42, 1.09, 6.12], [8.85, 5.86, 2.87], [6.52, 7.8, 10.89], [4.77, 8.01, 8.04], [2.17, 11.82, 2.28], [9.52, 9.66, 9.74], [12.89, 12.48, 3.9], [11.45, 9.04, 12.73], [6.36, 13.74, 6.43], [8.13, 3.62, 5.56]], "Se": [[9.28, 9.51, 2.54], [5.03, 11.15, 0.27], [2.57, 8.2, 0.71], [10.12, 1.51, 12.98], [3.2, 7.33, 4.57], [5.96, 10.87, 4.07], [13.59, 3.63, 7.43], [1.87, 1.5, 9.11], [8.13, 10.86, 12.8], [10.87, 6.05, 6.13], [11.25, 12.57, 11.13], [7.17, 2.89, 1.08], [12.41, 6.92, 9.67], [11.98, 11.5, 7.42]]}}, "density": {"method": "The volume that VASP's r²SCAN+rVV10 gave after the learned potential's quench.", "known_error": "It was about 4% under the measured density in 32 chalcogenide glasses and films.", "g_per_cm3": 3.23}, "thermal_conductivity": {"method": "Calculated by the harmonic theory of Allen and Feldman, in r²SCAN+rVV10 without spin, by our plane-wave PAW DFT code. That relaxed the cell's atoms again at its volume, to 0.003 eV/Å, and found its force constants by perturbation theory, at 300 eV and Γ. They were interpolated to 4×4×4 wavevectors, with the long-ranged forces of the Born charges. A mode's diffusivity sums its couplings to the others by the heat flux, and we gave that sum's delta function a Gaussian's standard deviation of 0.58 meV, which is four spacings of the lower half of the modes. The modes have Bose–Einstein statistics, and the structure is frozen at every temperature. Anharmonicity, the long free paths of sound waves, any electrons' heat and a film's interfaces are left out.", "known_error": "It usually reads low, and it failed its check on changes. For about 35 chalcogenide glasses and films at room temperature, it gave a median of about 0.75 of the measured value, and 0.6 to 1.15 for eight in ten. Most bulk selenides read about 0.7, as did Ge₂Sb₂Te₅, the best-measured film, while one laboratory's films and two Te-rich glasses mostly read high. It followed the changes among bulk Ge–Ga–Se glasses, but among like tellurides it did worse than assuming none. Other temperatures are unchecked, and many such glasses soften or crystallise below 600 K.", "at_300_k_w_per_m_k": 0.211, "along_x_y_and_z_at_300_k_w_per_m_k": [0.269, 0.146, 0.218], "by_temperature_w_per_m_k": {"100 K": 0.17, "150 K": 0.19, "200 K": 0.201, "250 K": 0.207, "300 K": 0.211, "400 K": 0.215, "500 K": 0.218, "600 K": 0.219}}, "dielectric_response": {"method": "Perturbation theory in r²SCAN+rVV10 by our DFT code, on one shifted k-point, with the ions' part from the harmonic modes at Γ. One soft mode can dominate that part in a cell.", "known_error": "These weren't checked against measurements, and defect levels in a quenched cell's gap can inflate them. In 99 chalcogenide cells the electronic constant was a median 6% above that of a method in VASP, and the static one 9%.", "electronic_dielectric_constant": 5.35, "static_dielectric_constant": 8.23, "mean_born_charges_e": {"Ge": 2.5, "S": -1.46, "Se": -1.2}}, "run_times": ["r²SCAN+rVV10 relaxation, perturbation theory with a field and Allen–Feldman sums in our DFT code (100 atoms): 888 s on 16 vCPUs (AMD EPYC)."]}